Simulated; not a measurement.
{"step": "WBr5* + Si* → WBr4* + SiBr*", "covered_by": "Si*, 18 in the cell, or 14.5 a nm²", "face": "tetragonal WSi₂(112)", "about": "Part of a network of reactions for the thermal atomic layer deposition of WSi2 on itself. The slab was cut from the crystal at rev-vdW-DF2's lattice (a = 3.226, c = 7.858 Å), and is 8.4 Å thick, with its lowest 57% of atoms held and Si outermost. In rev-vdW-DF2 it had the lowest surface energy of 19 endings of 9 low-index faces that aren't polar, each in its smallest cell, at chemical potentials midway between those of the film's equilibria with its two neighbouring solids. In rev-vdW-DF2's tests of this slab with Cl, CO and an adatom, a finer k-mesh than the energies' moved an energy of adsorption by up to 0.005 eV (0.3%), a wider cell (where the site was the same) by 0.04 eV (2.4%), and more held layers by 0.09 eV (5.5%), where the percentages are of those energies' mean size. Its outer atoms shift off their symmetric places, in patterns that lie within 0.02 eV a cell of one another. The film is taken to be this form of the crystal, though it may grow in another, or be amorphous.", "method": "Plane-wave PAW DFT in our DFT code. rev-vdW-DF2 made the structures and vibrations, from starts that learned potentials proposed, and r²SCAN+rVV10, optB88-vdW and RPBE are single points on those structures. optB88-vdW is close kin to rev-vdW-DF2, so their agreement shows little. RPBE has no dispersion, so it binds large fragments too weakly, to the slab and to each other. A star marks what is adsorbed. Energies are electronic, with no zero-point energy unless they say so. PET-MAD ran with D3 dispersion. The slab is W24Si60, with its lowest 48 atoms held, in a cell of 1.24 nm² by 27.5 Å, with a dipole correction. Its k-mesh is 2×2 shifted for structures and 3×3 for energies, which are extrapolated from a Gaussian smearing of 0.2 eV. Each energy had a search for lower electronic states. rev-vdW-DF2's also tested for a magnet, and the other methods have spin only where it found one. In a bond or a structure the slab's atoms are marked (s) and the layer's (l), and z is from the slab's highest atom under the layer alone. Atoms count as bonded within 1.22 times the sum of their covalent radii plus 0.1 Å, and hollows of different stacking aren't told apart. Wavenumbers are with the slab held still, so by the reduced mass the stretch of a bond to one of its atoms is too low, by up to about half where that atom is much the lighter. The layer is held still too, so the stretch of a heavy atom's bond to one of its light atoms can be several times too low. The layer serves as the surface. Its atoms stay near their places in the lowest arrangement found in which all touch the slab, and none of the slab's moves by over about 1.8 Å. Each energy is taken against that layer alone. Whatever the equation names is added to the whole layer. Whether such a layer would form, or last at a process's temperature, isn't tested here. Each reactant and product is at its lowest found, in a cell of its own with the whole layer.", "the_layer_alone_in_rev-vdW-DF2": {"copies_by_their_bonds": {"Si to 1 Si": 7, "Si to 2 Si and 1 W": 6, "Si to 2 Si": 2, "Si to 1 Si and 1 W": 1, "Si to 3 Si and 1 W": 1, "Si to 3 Si": 1}, "contacts_of_bonding_length_between_copies": {"Si–Si": 27}, "it_rebuilds_the_face": "It moves atoms of the slab by up to about 1.4 Å."}, "search": "The learned potential PET-MAD began 36 scans and 80 guesses with the bonds half made, and refined the lowest. DFT tried 1 of its lowest paths, and a lower one may exist. Moves between sites are taken to be faster than the step.", "known_errors": ["Against 15 barriers of small molecules on Ru, Rh, Ir and NiAl, derived from measurements (three are those of functionals that match molecular beams, one of them RPBE), the mean absolute error was 0.41 eV (46% of the mean size) in rev-vdW-DF2, 0.50 (55%) in r²SCAN+rVV10, 0.35 (39%) in optB88-vdW and 0.16 (18%) in RPBE. On average rev-vdW-DF2 put the 7 from the gas 0.56 eV (77%) too low, the 5 splittings on the surface 0.29 eV (31%) too low and the 3 recombinations 0.28 eV (22%) too high. In rev-vdW-DF2, 29 differences between them of over 0.2 eV (0.87 on average) were 58% off, and 86% had the right sign. So rev-vdW-DF2 missed our pass mark (0.2 eV and 25%, with differences under 50% off and 85% right in sign). RPBE met it. Trends between faces are barely tested. No measured case had a halogen, a precursor or a large ligand, or was on Mo or a silicide.", "In all 26 whole reactions that were checked against tabulated enthalpies (of metal halides, carbonyls and RuO₄), all four methods put the way from the gaseous precursor to the film too far uphill, by a mean 1.6 to 1.9 eV a molecule (47% to 57% of the mean size). Their spread doesn't show this error, and how it's shared among the steps is unknown.", "That check is of clean faces. Among spectators only two values were checked, water's binding among O on Ru and CO's barrier to burning among O on Rh (with 0.44 of a layer, against the measured 0.5), and the mean absolute error was 0.18 eV (20% of the mean size) in rev-vdW-DF2, 0.33 (37%) in r²SCAN+rVV10, 0.18 (21%) in optB88-vdW and 0.27 (30%) in RPBE. These are too few for a pass.", "A lower arrangement may exist. A fragment that is no step's reactant has seldom had such a start.", "Of 161 random states and tops on covered faces, a search twice as long from another seed found one lower by over 0.1 eV for 29 (18%), by 1.12 eV at most, and only a higher one for 25. It found one for 1 of the 2 that had none.", "In 14 random cases with no spin in the narrower cells, VASP's r²SCAN+rVV10 gave the saddles' heights over their two ends within 0.008 eV of this program's on average (1.0% of their mean size), and 0.04 eV at worst."], "outcome": "On the lowest proposed path DFT couldn't converge this step's saddle, so the barrier is only an estimate, which may be too high or too low. The top is no stationary point: DFT relaxed it with its reacting coordinates held where PET-MAD's path was highest, and with springs on any other bond within the adsorbate that was about to part. ", "top_above_the_reactants_eV": {"clean": {"rev-vdW-DF2": 0.85, "r²SCAN+rVV10": 0.84, "optB88-vdW": 0.84, "RPBE": 0.84}}, "in_rev-vdW-DF2": {"apart": {"WBr5*": "W to 2 Si; Br to 1 Si (×3)", "Si*": "Si to 3 Si"}, "at_the_top": {"bonds_to_the_slab_Å": {"W1–Si(l)": [2.48, 2.49], "Br3–Si(l)": [2.6], "Br5–Si(l)": [2.42], "Br6–Si(l)": [2.62], "Si7–Si(l)": [2.28, 2.31, 2.54]}, "own_bonds_Å": {"W1–Br3": 2.61, "W1–Br4": 2.53, "W1–Br5": 2.75, "W1–Br6": 2.5, "Br2–Si7": 2.3}, "bader_charge_e": -0.95, "bader_charges_e": {"W1": 1.05, "Br2": -0.6, "Br3": -0.44, "Br4": -0.47, "Br5": -0.52, "Br6": -0.4, "Si7": 0.42}, "work_function_eV": {"the_layer_alone": 4.77, "with_it": 5.23}, "moment_of_the_cell_μB": 1.28, "wavenumbers_cm-1": "46i 33 38 47 49 60 65 76 89 97 109 114 122 130 159 190 195 223 247 368 388", "structure_Å": "W1 0.00 0.00 3.85; Br2 -2.32 -2.66 4.49; Br3 -2.15 1.32 4.53; Br4 0.09 -0.63 6.30; Br5 2.01 -1.88 3.92; Br6 1.57 1.91 4.23; Si7 -3.40 -2.74 2.46; Si(l) -1.19 1.31 2.11; Si(l) 0.70 -0.20 1.47; Si(l) 2.81 -2.82 1.84; Si(l) 1.75 3.58 2.21; Si(l) -4.71 -4.40 1.04; Si(l) -4.67 -0.83 2.17; Si(l) -1.66 -3.27 1.08"}}, "notes": ["The equation's Si* is a further atom on the whole layer, which is often bound more weakly than the layer's own, and its coverage isn't the layer's. Handing the same piece to the layer's own atoms is another step, the plain splitting."], "doubts": ["Some of these results are doubtful; see the notes after them."], "notes_on_the_results": {"doubts": ["On PET-MAD 12 of 112 starts of WBr5* broke up, so it may split as it lands. Its state is only the lowest that stayed whole.", "The top moves an atom of the slab or the layer by 1.01 Å, so it doesn't simply lie on the face as that was cut."]}, "run_times": ["a search for a fragment's layers with the learned potential PET-MAD (113 atoms): 3,032 s on 16 vCPUs (AMD EPYC).", "anneals by molecular dynamics, and relaxations with a learned potential, and not DFT (102 atoms): 103 s on one shared H100.", "relaxations with a learned potential, and not DFT (102 atoms): 2 s on one shared H100.", "rev-vdW-DF2 relaxation of a slab in our DFT code, 5 runs (102 atoms): 54 to 136 s each on 16 vCPUs (AMD EPYC, Intel Xeon).", "rev-vdW-DF2 single point on a slab in our DFT code, with a search for lower electronic states, 3 runs (102 atoms): 28 to 286 s each on 16 vCPUs (AMD EPYC).", "a search for a fragment's poses with the learned potential PET-MAD (108 atoms): 1,271 s on 16 vCPUs (AMD EPYC).", "a search for a step's saddles with the learned potential PET-MAD (109 atoms): 5,570 s on 16 vCPUs (Intel Xeon).", "rev-vdW-DF2 search for a saddle and its ends in our DFT code, with the learned potential PET-MAD choosing the steps (109 atoms): 9,614 s on 16 vCPUs (Intel Xeon).", "r²SCAN+rVV10 single point on a slab in our DFT code, with a search for lower electronic states (102 atoms): 154 s on 16 vCPUs (AMD EPYC).", "optB88-vdW single point on a slab in our DFT code, with a search for lower electronic states (102 atoms): 45 s on 16 vCPUs (AMD EPYC).", "RPBE single point on a slab in our DFT code, with a search for lower electronic states (102 atoms): 51 s on 16 vCPUs (AMD EPYC).", "rev-vdW-DF2 single point on a slab in our DFT code, with a search for lower electronic states (109 atoms): 273 s on 32 vCPUs (AMD EPYC).", "r²SCAN+rVV10 single point on a slab in our DFT code, with a search for lower electronic states (109 atoms): 667 s on 32 vCPUs (Intel Xeon).", "optB88-vdW single point on a slab in our DFT code, with a search for lower electronic states (109 atoms): 285 s on 32 vCPUs (AMD EPYC).", "RPBE single point on a slab in our DFT code, with a search for lower electronic states (109 atoms): 132 s on 32 vCPUs (AMD EPYC).", "rev-vdW-DF2 force constants of an adsorbate by finite differences in our DFT code, 2 runs (109 atoms): 1,447 to 1,602 s each on 16 vCPUs (Intel Xeon)."]}